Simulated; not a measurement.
{"formula": "Tl2CuAsO4", "space_group": "P2_1", "property": "piezoelectric response", "method": {"name": "r²SCAN, from the Berry phases and stresses of strained cells, the Born charges and the vibrations at Γ, at 0 K", "program": "dft", "known_error": "In our tests of r²SCAN on three crystals like wurtzite, d₃₃ was 2 to 20% from the measured one, and a soft crystal's coefficients, or those whose electrons' and atoms' parts largely cancel, can be much further off."}, "notes": ["The coefficients are the independent ones of one domain, in Voigt's notation, with x along a and y in the plane of a and b. e is for a held strain, and d for a free crystal. Both change sign in the inverted crystal.", "The values leave out spin–orbit coupling.", "The remaining notes are on the crystal's structure and ground state.", "r²SCAN binds monovalent Cu in oxides too weakly against divalent Cu and the metal, by about 0.1 eV for each Cu atom in our test against measurement. So it makes Cu₂O unstable against CuO and Cu, though the real one is stable.", "r²SCAN puts Cu's and Ag's filled d levels too high, so such a compound's gap is typically 0.8 to 1.5 eV too narrow, and can close.", "With spin–orbit coupling a gap in r²SCAN is usually too narrow, so it needn't be nearer the real one than the gap without."], "caution": "Some of these results are doubtful; see the notes after them.", "values": {"largest_longitudinal_e_C_per_m2": 0.27, "largest_longitudinal_d_pC_per_N": null, "largest_shear_d_pC_per_N": null, "size_of_hydrostatic_d_pC_per_N": 17.7, "largest_longitudinal_g_mV_m_per_N": null, "largest_thickness_coupling_k2_percent": null, "largest_shear_thickness_coupling_k2_percent": null, "largest_clamped_film_e31f_C_per_m2": 0.45, "largest_harvesting_figure_GPa": 1.2, "e_C_per_m2": {"e14": -0.02, "e16": -0.09, "e21": 0.25, "e22": 0.19, "e23": 0.23, "e25": -0.31, "e34": -0.02, "e36": -0.11}, "d_pC_per_N": null, "elastic_constants_GPa": {"C11": 30.4, "C12": 14.2, "C13": 16.9, "C22": 32.0, "C23": 19.8, "C33": 34.5, "C44": 13.6, "C55": 9.4, "C66": 13.9, "C15": 5.7, "C25": -0.4, "C35": 4.8, "C46": 1.0}}, "structure": {"cell": {"a": 6.283, "b": 5.243, "c": 8.672, "beta": 98.08}, "sites": [["Tl", "2a", 0.1749, -0.0332, 0.1708], ["Tl", "2a", 0.2778, 0.5, 0.5023], ["Cu", "2a", 0.4001, 0.3792, 0.9934], ["As", "2a", 0.2153, 1.003, 0.7658], ["O", "2a", 0.0415, 0.8876, 0.8799], ["O", "2a", 0.1301, 0.959, 0.5751], ["O", "2a", 0.2384, 0.3286, 0.7997], ["O", "2a", 0.5323, 0.3781, 0.1952]], "relaxed_in": "r²SCAN", "starting_structure": "a calculated one from the Materials Project"}, "ground_state": {"method": "r²SCAN", "program": "dft", "energy_above_hull_meV_per_atom": 29, "magnetic_order": "none"}, "notes_on_the_results": {"notes": ["Strain coefficients, for a free crystal, as calculated but too unsure to count: d₁₄ = −1.0, d₁₆ = −6.3, d₂₁ = 14.8, d₂₂ = −7.8, d₂₃ = 10.6, d₂₅ = −48.0, d₃₄ = −0.8 and d₃₆ = −7.7 pC/N.", "The longitudinal e is largest in size along (x, y, z) = (−0.46, 0.71, 0.53), at +0.27 C/m². Of that, −0.05 comes from the electrons with the atoms held, and +0.32 from the atoms' shifts, to which the vibration at 80 cm⁻¹ (37% Tl, 30% O, 19% As and 15% Cu, by kinetic energy) gives +0.21.", "The coupling k² of a plate's longitudinal thickness vibration is too unsure to count as a result, since a strain or a vibration is so soft that a small error in its stiffness would change it by more than a quarter. A shear thickness vibration's k² is too unsure to count as a result, since a small error in the forces would change it by more than a quarter.", "In a film that its substrate holds in the plane, the transverse coefficient e₃₁,f, which is the charge on its faces for a stretch in the plane, is up to 0.45 C/m² in size, with the film's normal along (x, y, z) = (−0.24, 0.96, 0.11). With that normal, e₃₁,f is +0.45 C/m² for a stretch along (x, y, z) = (0.70, 0.26, −0.66), against −0.16 for one across that. Of the +0.45, +0.38 comes from the electrons with the atoms held, and +0.07 from the atoms' shifts, to which the vibration at 80 cm⁻¹ (37% Tl, 30% O, 19% As and 15% Cu, by kinetic energy) gives +0.28. The harvesting figure e₃₁,f²/ε is up to 1.2 GPa, with the normal along (x, y, z) = (0.62, 0.75, 0.22), where e₃₁,f is 0.42 C/m² in size and the film's relative permittivity is 17.2.", "The strain coefficients d are too unsure to count one by one, since together they would change by more than a quarter with C₁₁, C₂₂, … C₆₆ each 1 GPa stiffer and the vibrations stiffer by their likely error. Most of that change comes from the vibrations, the lowest of which is at 30 cm⁻¹. So stiffened, the largest longitudinal d would be 8.7 pC/N, a plate's largest voltage coefficient g would be 69.9 mV m/N and the largest shear coefficient would be 31.7 pC/N. The hydrostatic coefficient, which is the polarisation that an equal pressure on all sides gives, is less sensitive, and is 17.7 pC/N in size. The least principal strain coefficient for a field along the polar axis is too unsure to count as a result, since a small error in the forces would change it by more than a quarter.", "Those oversensitive figures came out as follows: the longitudinal k² 1.3%, the shear k² 2.7%, the largest longitudinal d 13.2 pC/N, a plate's largest g 101.6 mV m/N, the largest shear coefficient 48.2 pC/N and the least principal strain coefficient −11.4 pC/N.", "The remaining notes are on the crystal's structure and ground state.", "The crystal's relaxation moved far from the starting structure.", "Another structure of this formula, one from the Materials Project in space group P2_1/c, lies 11 meV per atom below the crystal."]}, "run_times": {"this_property": ["r²SCAN DFPT Γ-point phonons, permittivity and Born charges with their ground state (16 atoms, 60 k-points, further k-points of its own for the field's response): 43 s on 16 vCPUs (AMD EPYC).", "r²SCAN DFPT Γ-point phonons with their ground state (16 atoms, 210 k-points): 5.2 min on 16 vCPUs (Intel Xeon).", "r²SCAN single point with Berry-phase polarisation, 9 runs (16 atoms, 60 k-points): 18 to 27 s each on 4 vCPUs (AMD EPYC), summing to 3.2 min.", "Together these used 1.8 vCPU-hours."]}}